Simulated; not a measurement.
{"material": "amorphous W₅₀B₄₀Ir₁₀", "nominal_atomic_percent": {"B": 40.0, "Ir": 10.0, "W": 50.0}, "how_its_cells_were_made": "The learned potential PET-MAD-S 1.6 cooled 6 melts of about 100 atoms (starting temperature 4400 to 4500 K) at 120 K/ps, with its pressure corrected to DFT's, to 45% of their starting temperature, and then to 300 K in a few ps. VASP, in r²SCAN at one k-point, without spin, then relaxed each glass's atoms and volume at 0 K. So fast a quench leaves more disorder than a real glass has, and the composition may really crystallise or unmix.", "cell": "Number 5 of 5. One cell's values scatter about the glass's.", "atoms_in_the_cell": {"B": 40, "Ir": 10, "W": 50}, "structure": {"method": "A learned potential's quench, relaxed in r²SCAN by VASP.", "cubic_cell_side_angstrom": 10.675, "positions_angstrom": {"B": [[2.23, 4.89, 7.99], [3.81, 8.21, 4.45], [4.67, 2.01, 9.81], [7.84, 8.14, 8.92], [1.77, 4.25, 9.48], [6.84, 8.34, 4.33], [10.13, 7.46, 0.44], [8.08, 4.35, 5.87], [10.54, 10.65, 1.13], [6.58, 10.23, 0.61], [0.96, 9.73, 7.69], [2.52, 6.67, 0.63], [3.38, 2.26, 2.43], [1.75, 9.03, 9.18], [6.98, 5.66, 0.13], [10.19, 9.47, 5.31], [5.59, 4.53, 3.74], [2.61, 7.49, 5.76], [9.82, 4.05, 2.22], [1.95, 5.06, 0.27], [5.24, 4.39, 8.03], [10.18, 2.47, 6.77], [1.89, 5.1, 3.82], [1.68, 1.91, 9.66], [5.25, 7.92, 7.03], [9.25, 1.18, 0.39], [5.06, 9.7, 10.56], [8.41, 1.68, 4.07], [9.33, 4.01, 9.55], [5.47, 7.54, 5.28], [3.88, 0.79, 4.74], [3.46, 9.71, 0.78], [7.03, 7.67, 2.7], [6.94, 0.03, 6.52], [10.38, 6.43, 7.91], [0.22, 5.91, 4.26], [10.44, 7.91, 2.1], [7.51, 0.6, 8.06], [7.38, 5.81, 6.75], [9.43, 5.32, 3.57]], "Ir": [[10.34, 0.98, 5.21], [1.41, 3.39, 2.57], [5.98, 5.84, 2.01], [0.5, 7.94, 6.47], [9.3, 10.23, 7.22], [5.37, 3.15, 2.19], [3.71, 0.81, 6.83], [6.18, 9.67, 2.76], [9.44, 5.95, 6.09], [8.24, 10.07, 9.8]], "W": [[8.01, 2.14, 6.17], [1.51, 5.52, 6.01], [7.82, 3.69, 3.53], [1.61, 6.61, 9.24], [7.53, 4.08, 8.29], [0.37, 9.87, 3.18], [9.96, 1.67, 2.5], [4.76, 0.84, 1.13], [4.16, 7.73, 1.84], [6.03, 1.51, 4.46], [0.3, 0.16, 9.67], [1.74, 7.52, 3.64], [1.24, 1.27, 7.43], [3.44, 5.18, 2.09], [3.28, 0.22, 9.53], [4.0, 5.96, 4.61], [1.87, 0.89, 1.26], [1.89, 1.42, 4.07], [9.37, 7.72, 4.07], [6.83, 1.67, 10.11], [1.4, 8.71, 0.74], [10.45, 3.7, 4.9], [3.83, 3.1, 4.48], [0.22, 3.26, 0.18], [7.42, 8.08, 6.56], [3.83, 8.0, 9.89], [0.59, 5.85, 1.87], [5.74, 2.02, 7.75], [3.3, 3.06, 8.28], [5.84, 9.65, 8.31], [7.38, 1.23, 2.07], [8.18, 10.2, 4.53], [8.95, 6.14, 9.71], [5.51, 4.09, 10.16], [3.11, 3.09, 0.29], [8.1, 3.64, 0.65], [6.61, 7.98, 0.23], [3.46, 10.0, 3.03], [9.19, 1.94, 8.79], [0.1, 4.24, 7.97], [2.03, 9.81, 5.4], [5.23, 9.71, 5.38], [5.83, 4.12, 5.97], [8.71, 9.34, 1.76], [7.11, 6.14, 4.5], [10.18, 8.36, 8.98], [8.62, 6.36, 1.69], [6.28, 6.54, 8.63], [3.9, 6.08, 7.32], [3.22, 8.79, 7.49]]}}, "density": {"method": "The volume that VASP's r²SCAN gave after the learned potential's quench.", "known_error": "Against 31 measured amorphous metals it was 3% high on average, and its root-mean-square error in a change was 9%.", "g_per_cm3": 15.8}, "resistivity": {"method": "Calculated by the Kubo–Greenwood formula, in r²SCAN without spin, by our plane-wave PAW DFT code, at 500 eV on a shifted 3×3×3 mesh. The formula's delta function is broadened to a half-width of 0.1 eV at 1/e of its height. The conductivity is averaged over the axes. The structure is VASP's relaxed one, with no thermal motion, so the temperature enters only by the Fermi function. Spin–orbit coupling, localisation beyond the cell, and a real sample's impurities, voids and surfaces are left out.", "known_error": "It narrowly missed our bar on 93 measured amorphous metals with under 40% of Mn, Fe and Co. It was about 10% low on average, and the root-mean-square error of the logarithm was 26% (32% among films), against 53% for one constant. By a split made afterwards, the 71 that are based on transition metals give 21% against 28%, with 83% of clearly different pairs in the right order, where our bar is 85%. All ten that measure over 300 µΩ cm came out at 0.4 to 0.7 of that. Only one of the 93 held nitrogen, and none was a boride or phosphide of an early transition metal.", "at_300_k_microohm_cm": 176.0, "at_other_broadenings_microohm_cm": {"0.05 eV": 200.0, "0.2 eV": 172.0, "0.4 eV": 167.0}, "notes_on_the_results": {"cautions": ["Among the checked alloys that were calculated at 100 to 200 µΩ cm, one constant did as well as this method (22%), so a small difference from another such alloy may not be real."]}}, "density_of_states": {"method": "Our sums over the same levels, in r²SCAN without spin, by our plane-wave PAW DFT code, each broadened by exp(−x²/s²) with s = 0.15 eV, and counting both spins.", "known_error": "It wasn't checked against measurements. A measured Sommerfeld coefficient is larger than the bare one, by the electrons' coupling to vibrations and spins.", "at_the_fermi_level_per_ev_and_atom": 0.43}, "run_times": ["r²SCAN ground state and Kubo–Greenwood sums in our DFT code (100 atoms): 138 s on 16 vCPUs (AMD EPYC)."]}